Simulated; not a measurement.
{"series": "Ions by the loss of OtBu from Ge(OtBu)X3, in the gas", "what_changes": "the ligand X", "about": "These values are gathered from the members' own records, and the series may have further members that aren't given here. A pair of members is compared in the methods that have both. The methods disagree on it if two put it in opposite orders, each by more than any stated margin, and it's otherwise too close to tell if one is within that margin. Signs are counted likewise. A percentage is null where the mean size is within the margin. Agreement between methods doesn't show that they're right.", "quantities": [{"quantity": "the threshold at 0 K of dissociative attachment, with the electron on what is lost, in eV", "methods_and_checks": ["A threshold is the least energy that an electron has to bring for the parts at rest, with no barrier or resonance calculated, and a negative one means that the step gives out energy. Single points in PySCF, in a triple-zeta basis with diffuse functions (quadruple zeta for CCSD(T)), on ωB97X-D3(BJ) structures, with a shared spin–orbit shift and, unless the value is vertical, zero-point energy. A member may never have been made. Each ion has the lowest form that any start reached. Other isomers weren't searched for, and may lie lower. Thresholds of attachment aren't checked against measurements."], "members": [{"member": "e⁻ + GeH3(OtBu) → GeH3 + OtBu⁻ (X = H)", "ωB97M-V": 1.92, "PBE0-D3(BJ)": 1.88, "r²SCAN-D4": 1.77, "B2GP-PLYP-D3(BJ)": 2.0, "CCSD(T)": 1.95}, {"member": "e⁻ + GeMe3(OtBu) → GeMe3 + OtBu⁻ (X = Me)", "ωB97M-V": 2.24, "PBE0-D3(BJ)": 2.16, "r²SCAN-D4": 2.06, "B2GP-PLYP-D3(BJ)": 2.28}, {"member": "e⁻ + GeCl3(OtBu) → GeCl3 + OtBu⁻ (X = Cl)", "ωB97M-V": 1.9, "PBE0-D3(BJ)": 1.83, "r²SCAN-D4": 1.71, "B2GP-PLYP-D3(BJ)": 1.99}], "agreement": {"margin": 0.05, "all methods": {"on_each_member's_sign": {"agree": 3, "disagree": 0}, "on_each_pair's_order": {"agree": 2, "disagree": 0, "too_close_to_tell": 1}}, "PBE0-D3(BJ) against ωB97M-V": {"on_each_member's_sign": {"agree": 3, "disagree": 0}, "on_each_pair's_order": {"agree": 2, "disagree": 0, "too_close_to_tell": 1}, "mean_difference": -0.0633, "mean_absolute_difference_as_percent_of_the_mean_size": 3.1, "mean_absolute_difference_in_changes_between_members_as_percent_of_their_mean_size": 11.8}, "r²SCAN-D4 against ωB97M-V": {"on_each_member's_sign": {"agree": 3, "disagree": 0}, "on_each_pair's_order": {"agree": 2, "disagree": 0, "too_close_to_tell": 1}, "mean_difference": -0.173, "mean_absolute_difference_as_percent_of_the_mean_size": 8.6, "mean_absolute_difference_in_changes_between_members_as_percent_of_their_mean_size": 11.8}, "B2GP-PLYP-D3(BJ) against ωB97M-V": {"on_each_member's_sign": {"agree": 3, "disagree": 0}, "on_each_pair's_order": {"agree": 2, "disagree": 0, "too_close_to_tell": 1}, "mean_difference": 0.07, "mean_absolute_difference_as_percent_of_the_mean_size": 3.5, "mean_absolute_difference_in_changes_between_members_as_percent_of_their_mean_size": 14.7}}}, {"quantity": "the threshold at 0 K of dissociative ionisation, in eV", "methods_and_checks": ["A threshold is the least energy that an electron has to bring for the parts at rest, with no barrier or resonance calculated, and a negative one means that the step gives out energy. Single points in PySCF, in a triple-zeta basis with diffuse functions (quadruple zeta for CCSD(T)), on ωB97X-D3(BJ) structures, with a shared spin–orbit shift and, unless the value is vertical, zero-point energy. A member may never have been made. Each ion has the lowest form that any start reached. Other isomers weren't searched for, and may lie lower. The check that follows covers only the members that are marked as within it. On 16 measured thresholds of dissociative ionisation (of halomethanes, three hydrides and three carbonyls), ωB97M-V is off by a mean of 0.25 eV (2.1%), which passes the limit of 3% that was set beforehand, as do its trends."], "members": [{"member": "e⁻ + GeH3(OtBu) → GeH3⁺ + OtBu + 2 e⁻ (X = H)", "ωB97M-V": 11.59, "PBE0-D3(BJ)": 11.55, "r²SCAN-D4": 11.63, "B2GP-PLYP-D3(BJ)": 11.72, "CCSD(T)": 11.81}, {"member": "e⁻ + GeMe3(OtBu) → GeMe3⁺ + OtBu + 2 e⁻ (X = Me)", "ωB97M-V": 10.25, "PBE0-D3(BJ)": 10.09, "r²SCAN-D4": 10.13, "B2GP-PLYP-D3(BJ)": 10.36}, {"member": "e⁻ + GeCl3(OtBu) → GeCl3⁺ + OtBu + 2 e⁻ (X = Cl)", "ωB97M-V": 12.16, "PBE0-D3(BJ)": 12.02, "r²SCAN-D4": 12.02, "B2GP-PLYP-D3(BJ)": 12.28}], "agreement": {"margin": 0.05, "all methods": {"on_each_member's_sign": {"agree": 3, "disagree": 0}, "on_each_pair's_order": {"agree": 3, "disagree": 0}}, "PBE0-D3(BJ) against ωB97M-V": {"on_each_member's_sign": {"agree": 3, "disagree": 0}, "on_each_pair's_order": {"agree": 3, "disagree": 0}, "mean_difference": -0.113, "mean_absolute_difference_as_percent_of_the_mean_size": 1.0, "mean_absolute_difference_in_changes_between_members_as_percent_of_their_mean_size": 6.3}, "r²SCAN-D4 against ωB97M-V": {"on_each_member's_sign": {"agree": 3, "disagree": 0}, "on_each_pair's_order": {"agree": 3, "disagree": 0}, "mean_difference": -0.0733, "mean_absolute_difference_as_percent_of_the_mean_size": 0.9, "mean_absolute_difference_in_changes_between_members_as_percent_of_their_mean_size": 9.4}, "B2GP-PLYP-D3(BJ) against ωB97M-V": {"on_each_member's_sign": {"agree": 3, "disagree": 0}, "on_each_pair's_order": {"agree": 3, "disagree": 0}, "mean_difference": 0.12, "mean_absolute_difference_as_percent_of_the_mean_size": 1.1, "mean_absolute_difference_in_changes_between_members_as_percent_of_their_mean_size": 1.0}}}, {"quantity": "the threshold at 0 K of dissociative attachment, with the electron on what remains, in eV", "methods_and_checks": ["A threshold is the least energy that an electron has to bring for the parts at rest, with no barrier or resonance calculated, and a negative one means that the step gives out energy. Single points in PySCF, in a triple-zeta basis with diffuse functions (quadruple zeta for CCSD(T)), on ωB97X-D3(BJ) structures, with a shared spin–orbit shift and, unless the value is vertical, zero-point energy. A member may never have been made. Each ion has the lowest form that any start reached. Other isomers weren't searched for, and may lie lower. Thresholds of attachment aren't checked against measurements."], "members": [{"member": "e⁻ + GeH3(OtBu) → GeH3⁻ + OtBu (X = H)", "ωB97M-V": 2.06, "PBE0-D3(BJ)": 1.97, "r²SCAN-D4": 1.9, "B2GP-PLYP-D3(BJ)": 2.3, "CCSD(T)": 2.22}, {"member": "e⁻ + GeMe3(OtBu) → GeMe3⁻ + OtBu (X = Me)", "ωB97M-V": 2.8, "PBE0-D3(BJ)": 2.72, "r²SCAN-D4": 2.64, "B2GP-PLYP-D3(BJ)": 2.95}, {"member": "e⁻ + GeCl3(OtBu) → GeCl3⁻ + OtBu (X = Cl)", "ωB97M-V": -0.2, "PBE0-D3(BJ)": -0.25, "r²SCAN-D4": -0.29, "B2GP-PLYP-D3(BJ)": 0.01}], "agreement": {"margin": 0.05, "all methods": {"on_each_member's_sign": {"agree": 2, "disagree": 0, "too_close_to_tell": 1}, "on_each_pair's_order": {"agree": 3, "disagree": 0}}, "PBE0-D3(BJ) against ωB97M-V": {"on_each_member's_sign": {"agree": 3, "disagree": 0}, "on_each_pair's_order": {"agree": 3, "disagree": 0}, "mean_difference": -0.0733, "mean_absolute_difference_as_percent_of_the_mean_size": 4.3, "mean_absolute_difference_in_changes_between_members_as_percent_of_their_mean_size": 1.3}, "r²SCAN-D4 against ωB97M-V": {"on_each_member's_sign": {"agree": 3, "disagree": 0}, "on_each_pair's_order": {"agree": 3, "disagree": 0}, "mean_difference": -0.137, "mean_absolute_difference_as_percent_of_the_mean_size": 8.1, "mean_absolute_difference_in_changes_between_members_as_percent_of_their_mean_size": 2.3}, "B2GP-PLYP-D3(BJ) against ωB97M-V": {"on_each_member's_sign": {"agree": 2, "disagree": 0, "too_close_to_tell": 1}, "on_each_pair's_order": {"agree": 3, "disagree": 0}, "mean_difference": 0.2, "mean_absolute_difference_as_percent_of_the_mean_size": 11.9, "mean_absolute_difference_in_changes_between_members_as_percent_of_their_mean_size": 3.0}}}]}